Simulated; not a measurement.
{"formula": "Cu3VS4", "space_group": "P-43m", "property": "each d shell's own U and V, and the gap and moments with them", "method": {"name": "linear response for U and V, starting from the crystal as relaxed in r²SCAN", "program": "dft", "settings": {"element": "V"}, "run_in": "PBEsol+U+V", "as_run": ["The DFT code calculated U and V by linear response in PBEsol, without spin and with no atom moved, and repeated that until they were self-consistent."], "by_quantity": ["band gap: PBEsol with its own U and V"], "in_general": "U, the repulsion within a d shell, and V, that with the ligands' p shells, come from their occupations' response to shifted levels, self-consistently in PBEsol, on the ground state's structure and magnetic order. A U belongs to its functional and orbitals, here the 2+ ions'. Gaps missed measured ones by 0.7 eV on average. A 3d oxide's valence top can be falsely O p, as in LiCoO₂. The DFT code calculates the states, their responses and each U and V. Our own scripts take means, gaps and orbitals' shares from its outputs, and the middle of any V that it gives only as a range.", "caveats": ["U and V are calculated, but the orbitals on which they act were chosen here partly for giving gaps nearer to some measured ones, perhaps including this crystal's."]}, "notes": ["The DFT code calculated U and V by linear response in PBEsol, without spin and with no atom moved, and repeated that until they were self-consistent.", "The d shell is full on Cu, which gets no U, since a full shell barely responds."], "structure": {"cell": {"a": 5.377}, "sites": [["Cu", "3c", 0, 0.5, 0.5], ["V", "1b", 0.5, 0.5, 0.5], ["S", "4e", 0.2634, 0.2634, 0.2634]], "relaxed_in": "r²SCAN", "starting_structure": "a measured one from the Crystallography Open Database"}, "values": {"mean_U_by_linear_response_in_eV": 5.5, "mean_V_to_the_ligands_by_linear_response_in_eV": 0.31, "band_gap_by_PBEsol+U+V_in_eV": 1.36, "largest_moment_of_an_atom_by_PBEsol+U+V_in_μB": 0, "d_share_of_the_valence-band_top_by_PBEsol+U+V_in_%": 52}, "notes_on_the_results": {"notes": ["U: V 5.50 eV. V: V–S 0.31 eV at 2.20 Å.", "Raising the d levels of one V atom drives electrons out of its shell at 0.986 per eV with the potential held, and at 0.155 once the other electrons have responded. U is roughly the difference of those two rates' reciprocals.", "Occupations of the natural d orbitals, out of 1: V, 3.64 electrons, 0.44 × 3, 0.25 × 2 of each spin.", "Band gap: U and V give 1.36 eV, the same U alone gives 1.25 eV, and plain PBEsol gives 1.02 eV.", "Within 0.3 eV of the k-mesh's band edges, the valence band is 46% Cu d, 44% S p and 5% V d, and the conduction band 55% V d, 27% S p and 8% Cu d. Here d is counted on the 2+ ions' orbitals."]}, "run_times": {"this_calculation": ["PBEsol+U+V self-consistent Hubbard parameters by DFPT with ground states and bands (8 atoms, 3×3×3 k-mesh, 4-point q-mesh): 61 s on 4 vCPUs (AMD EPYC)."]}}